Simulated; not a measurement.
{"formula": "PbYCuSe2S", "space_group": "Cmcm", "property": "orbital make-up of the electronic states", "method": {"name": "r²SCAN, with Löwdin's projections of the states", "program": "our DFT code", "known_error": "In our tests on 61 crystals, our DFT code and VASP agreed within 0.05 eV on a centre and 1 point on a share nine times in ten, but another choice of orbitals often changes a share by 10 to 60% of itself, and typically moves a centre by 0.1 eV, or by 0.3 for an early metal's d and 0.7 for a metal's p."}, "notes": ["Our DFT code projects the states on free atoms' orbitals, made orthogonal by Löwdin's method, and our own script averages over energy, so counts and shares are approximate.", "A shell's centre is the mean energy of the middle 80% of its filled states, over all its element's atoms, and its marks are the means around their 10% and 90% points. Its count includes its share of the bonds, so a formally empty shell has one too.", "Energies are from the valence-band top, and states are counted down to −12 eV, or −17 for Pb 6s, Pb 6p, Y 4d, Se 4p and S 3p. A shell may have gaps between its marks, so its centre is a mean and needn't be a level. Weight in a distant band can pull a mark far out, and the centre too.", "The shares of the highest filled and the lowest empty state are means over any states that are degenerate with them. Those within 0.3 eV can differ, since a flatter band nearby can outweigh that state.", "The rest of the states lies in shells that aren't named, such as most elements' outer s, or in no orbital, as between the atoms. Most metals' empty p shells aren't projected on, so their neighbours' counts and shares take in part of that weight.", "The d shell of Y is wide enough to take in part of the neighbours' states, so its weight in the filled states can be too high.", "These states are calculated without spin–orbit coupling, which would split Pb 6p and Se 4p.", "The remaining notes are on the crystal's structure and ground state.", "r²SCAN puts Cu's and Ag's filled d levels too high, so such a compound's gap is typically 0.6 to 1.1 eV too narrow, and can close.", "With spin–orbit coupling a gap in r²SCAN is usually too narrow, so it needn't be nearer the real one than the gap without."], "values": {"filled_shells": {"Pb 6s": {"electrons_per_atom": 2.0, "centre_eV": -7.65, "lower_mark_eV": -9.0, "upper_mark_eV": -2.5}, "Pb 6p": {"electrons_per_atom": 1.4, "centre_eV": null, "lower_mark_eV": null, "upper_mark_eV": -1.3}, "Y 4d": {"electrons_per_atom": 1.9, "centre_eV": null, "lower_mark_eV": null, "upper_mark_eV": -0.9}, "Cu 3d": {"electrons_per_atom": 9.7, "centre_eV": -1.79, "lower_mark_eV": -3.3, "upper_mark_eV": -0.6}, "Se 4p": {"electrons_per_atom": 4.7, "centre_eV": -2.47, "lower_mark_eV": -4.3, "upper_mark_eV": -0.7}, "S 3p": {"electrons_per_atom": 4.8, "centre_eV": -3.22, "lower_mark_eV": -4.8, "upper_mark_eV": -0.7}}, "shares_within_0.3_eV_of_the_valence_band_top_percent": {"Cu 3d": 39, "Se 4p": 30, "S 3p": 23, "Y 4d": 3, "Pb 6p": 2, "Pb 6s": 1, "the rest": 2}, "shares_within_0.3_eV_of_the_conduction_band_bottom_percent": {"Pb 6p": 40, "Y 4d": 35, "Se 4p": 9, "Cu 3d": 2, "S 3p": 1, "the rest": 13}, "shares_of_the_highest_filled_state_percent": {"Cu 3d": 41, "S 3p": 27, "Se 4p": 23, "Pb 6s": 4, "Pb 6p": 2, "the rest": 3}, "shares_of_the_lowest_empty_state_percent": {"Y 4d": 60, "Pb 6p": 11, "Se 4p": 9, "Cu 3d": 4, "S 3p": 2, "the rest": 15}}, "structure": {"cell": {"a": 4.019, "b": 13.428, "c": 10.286}, "sites": [["Pb", "4c", 0, 0.2564, 0.25], ["Y", "4a", 0, 0, 0], ["Cu", "4c", 0, 0.5255, 0.25], ["Se", "8f", 0, 0.3576, 0.5664], ["S", "4c", 0, 0.9294, 0.25]], "relaxed_in": "r²SCAN", "starting_structure": "a calculated one from the Open Quantum Materials Database"}, "ground_state": {"method": "r²SCAN", "program": "our DFT code", "energy_above_hull_meV_per_atom": 12, "magnetic_order": "none"}, "notes_on_the_results": {"notes": ["Part of Pb 6p lies far down, among the s bands, which pull its lower mark down to −12.5 eV, and can pull its centre too, which comes out at −4.33 eV, so neither is given as a value.", "Part of Y 4d lies far down, among the s bands, which pull its lower mark down to −11.8 eV, and can pull its centre too, which comes out at −3.58 eV, so neither is given as a value."]}, "run_times": {"this_property": ["Our DFT code, r²SCAN single point with density of states (12 atoms, 147 k-points, 1,350-point k-mesh for the density of states): 42 s on 16 vCPUs (Intel Xeon)."]}}